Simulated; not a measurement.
{"what": "Modifying a surface, as before an etch: N replaced by 3 F, on AlN(10-10), with one F on each top Al and one H on each top N", "coverage": "4 exchanges in the cell, which is 4.3 per nm², or 2/3 for each (1×1) cell of the unreconstructed face", "series": "The coverage changes, through 1, 2, 3, 4 and 6 in the cell.", "method": "Plane-wave PAW DFT in our DFT code, with a smooth cutoff centred on 570 eV, a Γ-centred 2×2 mesh, a dipole correction, and Gaussian smearing of 0.02 eV, extrapolated to zero. Slabs and gases were relaxed in r²SCAN+rVV10. RPBE, rev-vdW-DF2 and HSE06 are single points on the r²SCAN+rVV10 structures and lattice, and of those only rev-vdW-DF2 has dispersion. The cell keeps the untreated lattice, so a modified layer can be strained. Energies have no zero-point, thermal or spin–orbit terms, and none is a barrier. Each slab's energy had a search for lower electronic states, spin-polarised ones included (a lighter one in HSE06). Each gas is the lowest of a few shapes, in each functional's own lowest spin, which needn't be the measured ground state.", "starting_surface": "Al₄₈F₁₂H₁₂N₄₈, over 92.6 Å². The slab was cut from the bulk crystal, with 4 bilayers and the same ending on its back. That and the lowest 2 bilayers are held. The best arrangements from annealing with the learned potential PET-MAD-S were at most 0.01 eV lower in DFT.", "search": "Basin hopping with short anneals, on the learned potentials PET-MAD-XS and PET-MAD-S (1.6), which have no spin, tried 13,029 structures, with the added atoms on the surface, in its bonds and beneath it. From the lowest, 200 more were tried on another learned potential. The lowest structures on like materials and at a neighbouring coverage (after a further search) were also tried here, first on a learned potential. The structure shown was missed by this coverage's own search, and found by a further search from a neighbouring coverage's lowest. The surface's own atoms could move, but none was added or lost beyond the exchange, which fixes only the net composition. A structure didn't count if a molecule had come off, if two like added atoms had bonded, if one lay among the held atoms, or if it stood over 6 Å above the starting top. DFT calculated 22 of them and relaxed 13, with PET-MAD-S choosing the optimiser's steps. The lowest in this cell needn't be the real surface's form, nor one that it can reach.", "known_errors": "This surface's values haven't been checked against measurements. On elemental metals, r²SCAN+rVV10 overbound 14 measured adatoms by a mean 12% of their bonds (0.41 eV), and RPBE erred by 5%. Against nine measured enthalpies of reactions among main-group gases, the bare electronic energies were off by a mean 2% (0.16 eV) in r²SCAN+rVV10, 8% in RPBE, 5% in rev-vdW-DF2 and 2% in HSE06. Against four of tungsten's fluorides, which also lack spin–orbit coupling, r²SCAN+rVV10 overbound by a mean 7% (0.9 eV). Removal energies haven't been checked against measurements, and aren't etch rates. They can jump by several eV between coverages, with how well the hole heals. Of about 1,600 whose remaining atoms another calculation also reached, a fifth were over 10% lower with the rest in its lowest known form. RPBE's removal energies can be far below the others'. In one test each on Si, TiN and HfO₂, relaxing the slabs in RPBE at its own volume raised them by 1, 5 and 19% (up to 0.65 eV), which closed under a fifth of that difference. A second search, twice as hard and from another seed, ended over 0.05 eV a cell above or below the first in 3 of 78 plain overlayers, and in 33 of 76 rebuilt layers. Those 33 differed by a median 3% of the mean reaction energy (0.04 eV), and four by over 10%. On the same structures and one k-point, VASP differed from our DFT code by a mean 0.7% in both 173 reaction energies (0.01 eV) and 100 removal energies (0.03 eV). Lower structures can still have been missed. A rebuilt layer's shift of levels depends on the structure that its search ended in, which all the methods share. In 76 such layers a second search moved it by a mean 22% (0.24 eV) in r²SCAN+rVV10, and by up to 2 eV, with a change of sign. It moved 78 plain overlayers' shifts by a mean 4%, and seven of those by 0.05 to 0.5 eV.", "lowest_structure_in_r²SCAN+rVV10": "Back bonds broken in the cell, besides those of the atoms that were exchanged: 4. Added atoms that lie beneath a neighbour: 3. Atoms other than H, N, O, S and halogens that lie over 1.2 Å from the starting places that they best match: 3 Al (up to 4.5 Å; 3 lifted by over 1.5 Å, and at most 2.6).", "reaction_energies_eV (negative is downhill)": [{"reaction": "N(surface) + 3 HF(g) → 3 F(surface) + NH₃(g)", "mean_from_the_starting_surface": {"r²SCAN+rVV10": -3.37, "RPBE": -2.45, "rev-vdW-DF2": -2.95, "HSE06": -2.83}, "methods_on_its_sign": "they agree", "mean_from_3_to_4_in_the_cell": {"r²SCAN+rVV10": -3.72, "RPBE": -2.83, "rev-vdW-DF2": -3.28, "HSE06": -3.18}}, {"reaction": "N(surface) + 3/2 F₂(g) → 3 F(surface) + 1/2 N₂(g)", "mean_from_the_starting_surface": {"r²SCAN+rVV10": -10.82, "RPBE": -9.74, "rev-vdW-DF2": -10.24, "HSE06": -10.44}, "methods_on_its_sign": "they agree"}], "taking_off_an_atom": {"about": "The energy to take one atom of the surface into the gas, alone or with ligands from within 5 Å. PET-MAD-S ranked up to 12 unlike atoms that have enough within that reach, mostly with only their own and the nearest others, and DFT relaxed what the easiest of those left behind. That had no further search, so each value is an upper bound on its reaction's energy in this cell. A lone atom was taken from a modified site. Bonds and moves are net changes, since a like atom can drop into the hole. Only these products were tried.", "from_this_surface": [{"leaves_as": "AlF₃(g)", "its_unpaired_electrons_in_r²SCAN+rVV10": 0, "energy_eV": {"r²SCAN+rVV10": 3.03, "RPBE": 1.79, "rev-vdW-DF2": 2.61, "HSE06": 2.44}, "methods_on_the_sign": "they agree", "bonds_cut": {"Al–F": 2}, "net_bonds_gained_by_the_rest": {"Al–F": 1}, "its_ligands": "It had 3 of its 3 ligands already.", "atoms_tried": 5, "largest_move_of_the_rest_Å": 0.87}]}, "the_modified_layer": {"about": "All in r²SCAN+rVV10, as means over each group. For the surface's own atoms, two numbers are the values before and after the modification. Bonds are judged by distance. A back bond joins two of the starting surface's atoms, other than H and terminal groups, and counts as broken once it's 25% longer or another atom has gone into it. ICOHP (more negative for a stronger covalent bond, and not a bond energy) and the bond order ICOBI come from our DFT code's own, still provisional projection, and compare only between bonds of the same elements. Bader's charges are left out where their basins are in doubt. Löwdin's depend on the projection, and show only trends. The starting surface already has atoms like the added ones, so which count as added, here and in the structure, goes only by matching their places, and differs from the net change. That also counts any contact that has only slipped across our limit for a bond, with hardly a move.", "added_atoms": [{"atoms": "6 F, bonded to 2 Al", "height_over_those_Å": 0.51, "Bader_charge_e": -0.92, "Löwdin_charge_e": -0.46, "F–Al": {"length_Å": 1.817, "range_Å": [1.74, 1.93], "ICOHP_eV": -5.07, "ICOBI": 0.37}}, {"atoms": "3 F, bonded to 1 Al", "height_over_those_Å": 1.26, "Bader_charge_e": -0.87, "Löwdin_charge_e": -0.54, "F–Al": {"length_Å": 1.635, "ICOHP_eV": -7.73, "ICOBI": 0.66}}, {"atoms": "3 F, bonded to 2 Al, with at least one of those over 0.6 Å above it", "height_over_those_Å": 0.25, "Bader_charge_e": -0.9, "Löwdin_charge_e": -0.48, "F–Al": {"length_Å": 1.838, "range_Å": [1.72, 1.98], "ICOHP_eV": -4.95, "ICOBI": 0.36}}], "net_change_in_the_count_of_F_atoms, by_their_bonds_to_atoms_other_than_H": {"F with 1": -1, "F with 2": 13}, "lowest_and_highest_added_atom_over_the_starting_top_Å": [-2.7, 2.42], "mean_distance_to_the_nearest_like_added_atom_Å": {"F": 2.54}, "the_surface's_atoms": [{"atoms": "5 Al, bonded to 1 F of the added atoms", "rise_Å": 0.04, "Bader_charge_e": [2.51, 2.53], "change_of_Löwdin_charge_e": 0.08, "back_bonds_an_atom": {"before": 3.8, "kept": 3.0, "lost_in_the_exchange": 0.8}, "kept_back_bonds": {"to": "N", "length_Å": [1.886, 1.889], "ICOHP_eV": [-5.58, -5.67], "ICOBI": [0.598, 0.617]}}, {"atoms": "1 Al, bonded to 2 F of the added atoms", "rise_Å": 0.31, "Bader_charge_e": [2.53, 2.58], "change_of_Löwdin_charge_e": 0.03, "back_bonds_an_atom": {"before": 3.0, "kept": 3.0}, "kept_back_bonds": {"to": "N", "length_Å": [1.889, 2.011], "ICOHP_eV": [-5.44, -4.47], "ICOBI": [0.576, 0.456]}}, {"atoms": "1 lifted Al, bonded to 2 F of the added atoms", "rise_Å": 2.41, "Bader_charge_e": [2.53, 2.62], "change_of_Löwdin_charge_e": 0.37, "back_bonds_an_atom": {"before": 3.0, "kept": 0.0, "broken": 2.0, "lost_in_the_exchange": 1.0}}, {"atoms": "2 Al, bonded to 3 F of the added atoms", "rise_Å": 0.05, "Bader_charge_e": [2.51, 2.57], "change_of_Löwdin_charge_e": 0.14, "back_bonds_an_atom": {"before": 4.0, "kept": 2.0, "lost_in_the_exchange": 2.0}, "kept_back_bonds": {"to": "N", "length_Å": [1.882, 1.89], "ICOHP_eV": [-5.64, -5.88], "ICOBI": [0.614, 0.624]}}, {"atoms": "2 lifted Al, bonded to 3 F of the added atoms", "rise_Å": 2.56, "Bader_charge_e": [2.53, 2.64], "change_of_Löwdin_charge_e": 0.33, "back_bonds_an_atom": {"before": 3.0, "kept": 0.0, "broken": 1.0, "lost_in_the_exchange": 2.0}}], "broken_back_bonds_in_the_cell": 4}, "levels_eV": {"about": "The edges are the highest filled and lowest empty levels on the mesh, from the vacuum over the top face. The whole slab's are often states of its untreated back, so the upper half's take only levels with a third or more of their weight above about the starting slab's middle, and can jump by 1 eV or more as a level crosses that share. They are a thin slab's, which may be surface states, and aren't the bulk's ionisation energy or electron affinity.", "edges": {"r²SCAN+rVV10": {"before": {"whole_slab": [-8.54, -3.28], "upper_half": [-8.54, -3.28]}, "after": {"whole_slab": [-8.13, -3.67], "upper_half": [-8.13, -3.67]}}, "HSE06": {"before": {"whole_slab": [-9.17, -3.14], "upper_half": [-9.17, -3.14]}, "after": {"whole_slab": [-8.79, -3.53], "upper_half": [-8.79, -3.53]}}}, "rise_of_the_vacuum_level_over_the_held_atoms'_potential": {"r²SCAN+rVV10": 0.25, "RPBE": 0.26, "rev-vdW-DF2": 0.27, "HSE06": 0.27}}, "other_structures": {"others_that_r²SCAN+rVV10_relaxed_to_within_0.01_to_0.2_eV_a_cell": 1, "some_with_other_sites_or_bonds (which needn't be the next lowest)": [{"r²SCAN+rVV10_energy_above_this_one_eV_a_cell": 0.9, "added_atoms": "6 F bonded to 2 Al, with at least one of those over 0.6 Å above it; 4 F bonded to 2 Al; 2 F bonded to 1 Al. Broken bonds of the surface's own: 4."}, {"r²SCAN+rVV10_energy_above_this_one_eV_a_cell": 1.0, "added_atoms": "8 F bonded to 2 Al; 2 F bonded to 1 Al; 2 F bonded to 1 Al, with at least one of those over 0.6 Å above it. Broken bonds of the surface's own: 3. New ones: 1."}]}, "structure": {"about": "Relaxed in r²SCAN+rVV10, in Cartesian Å, and without its 60 deepest atoms.", "cell": [[10.556, 0.0, 0.0], [-4.685, 8.773, 0.0], [0.0, 0.0, 32.0]], "added": ["F 7.80 0.71 16.50", "F 7.06 5.58 16.49", "F 1.63 5.10 15.91", "F 7.30 3.20 15.39", "F 6.07 1.08 14.30", "F -0.70 8.27 13.95", "F 0.25 5.69 13.58", "F -2.18 4.33 13.53", "F 7.06 3.03 12.11", "F 2.14 5.82 11.99", "F -0.57 4.33 11.85", "F -0.79 1.53 11.38"], "others": ["F -1.14 4.76 15.67", "Al 7.53 1.50 15.10", "Al 7.66 5.00 15.07", "Al 0.42 4.62 14.93", "F -2.46 6.63 14.30", "F 0.64 3.13 14.21", "F 6.06 5.17 14.09", "F 8.71 1.28 13.92", "H 4.65 7.83 13.51", "F 1.99 7.60 13.48", "H 1.49 0.63 13.46", "H 4.23 2.02 13.36", "Al 0.68 8.74 12.83", "Al -1.96 7.40 12.77", "N 4.79 7.49 12.55", "N 1.65 0.22 12.53", "Al 5.70 5.81 12.50", "N 4.42 1.65 12.43", "H 1.21 3.12 12.28", "H 7.46 0.89 12.06", "H 2.68 3.75 11.92", "Al 3.06 7.37 11.78", "Al 8.19 4.39 11.71", "N -3.14 6.11 11.70", "Al 5.90 8.69 11.66", "Al 0.40 5.83 11.64", "N -0.42 7.47 11.63", "Al 2.79 1.40 11.61", "N 1.96 3.11 11.57", "N 4.75 4.61 11.57", "N 6.86 0.24 11.54", "Al 5.38 2.93 11.51", "N 3.41 6.83 9.90", "Al 4.31 5.15 9.88", "Al -3.48 6.56 9.88", "N -4.40 8.24 9.88", "N 8.45 3.85 9.87", "Al -0.74 8.00 9.86", "N 3.02 0.91 9.83", "N 0.67 5.34 9.82", "Al 1.56 3.69 9.79", "Al 6.63 0.75 9.78", "N 5.73 2.39 9.76", "Al 9.36 2.22 9.74", "Al 4.50 8.02 8.96", "Al 1.79 6.59 8.95", "N 0.48 2.40 8.95", "Al 1.38 0.71 8.95", "Al -0.98 5.12 8.95", "N 3.21 3.88 8.94", "N -1.86 6.79 8.94", "Al 6.81 3.68 8.93", "N 5.96 5.36 8.93", "N 8.31 0.94 8.92", "Al 4.09 2.19 8.92", "N 0.88 8.25 8.92"]}, "run_times": ["r²SCAN+rVV10 relaxation of the starting surface in our DFT code, with other functionals' single points (120 atoms): 340 s on 16 vCPUs (AMD EPYC).", "r²SCAN+rVV10 relaxations of a gas in our DFT code, with other functionals' single points, 5 runs (2 to 4 atoms): 56 to 1,851 s each on 8 vCPUs (AMD EPYC).", "relaxations with the treatment undone, on the learned potential PET-MAD-S (1.6): 135 s on 16 vCPUs (AMD EPYC 9755).", "HSE06 single points in our DFT code, from r²SCAN+rVV10's states (120 atoms): 634 s on 32 vCPUs (AMD EPYC 9755).", "basin hopping on the learned potentials PET-MAD-XS and PET-MAD-S (1.6), 5 runs (128 atoms): 2,565 to 3,081 s each on 16 vCPUs (AMD EPYC, Intel Xeon).", "random changes to structures, with no calculation: 11 s on 4 vCPUs (Intel Xeon).", "relaxations with a learned potential, and not DFT, 5 runs (128 atoms): 2 to 22 s each on one shared H100.", "r²SCAN+rVV10 relaxations of a coverage's candidates in our DFT code, with other functionals' single points, 3 runs (128 atoms): 536 to 1,127 s each on 16 vCPUs (AMD EPYC, AMD EPYC 9755).", "r²SCAN+rVV10 relaxations of the surfaces that products leave behind, in our DFT code, with other functionals' single points (124 atoms): 907 s on 16 vCPUs (AMD EPYC 9755).", "HSE06 single points in our DFT code, from r²SCAN+rVV10's states (128 atoms): 46 s on one H100."]}